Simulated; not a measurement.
{"formula": "Ca5Pd2Au", "space_group": "I4/mcm", "property": "optical response and colour of a metal", "method": {"name": "r²SCAN", "program": "dft", "known_error": "In our tests on 21 metals, its reflectance near 633 nm missed the measured one by 4 percentage points in the median, but by 19 to 28 in copper, TiN and AuAl₂, and in an earlier test by 38 in VN."}, "notes": ["The spectrum is that of independent particles, without local fields or spin–orbit coupling. The free electrons' damping isn't calculated, but taken as 0.1 eV. The transitions between bands are smeared by 0.1 eV, and their lifetimes, which would smooth peaks and dips, are left out.", "A reflectance is a flat surface's at normal incidence, and the colour is that of its mirror reflection in daylight. They and ε are means over polarisations. The film is free-standing and has that mean ε, and the sunlight is AM1.5G. The sphere is far smaller than the wavelength, and a value for a range is a mean over photon energy.", "The lowest plasmon is taken as the first energy at which ε₁ rises through zero with an ε₂ under 2, or under 5 if that zero is sharp. The strongest peak of energy loss can lie far higher. Over 8 eV ε₁ often grazes zero, so the plasmon can be many eV wide, and another zero could have counted. Its energy hasn't been tested against measurement."], "structure": {"cell": {"a": 7.674, "c": 14.467}, "sites": [["Ca", "4c", 0, 0, 0], ["Ca", "16l", 0.1705, 0.6705, 0.1404], ["Pd", "8h", 0.3742, 0.8742, 0], ["Au", "4a", 0, 0, 0.25]], "relaxed_in": "r²SCAN", "starting_structure": "a calculated one from the Alexandria database"}, "values": {"unscreened_plasma_energy_of_free_electrons_eV": 2.81, "least_unscreened_plasma_energy_over_polarisations_eV": 2.7, "polarisation_of_plasmon_and_onset": "none, as they are those of the mean ε", "lowest_plasmon_eV": 9.81, "interband_onset_eV": null, "reflectance_percent": {"450 nm": 49, "550 nm": 60, "633 nm": 64, "650 nm": 64}, "permittivity_at_633_nm": {"ε1": -8.8, "ε2": 12}, "interband_ε2": {"0.5 eV": 75, "0.75 eV": 41, "1 eV": 29, "1.25 eV": 22, "1.5 eV": 18, "2 eV": 11, "3 eV": 4.6, "5 eV": 3.7}, "plasmonic_quality_−ε1/ε2_at_633_nm": 0.72, "colour_CIELAB": {"L*": 82, "a*": 0, "b*": 11, "C*": 11}, "sunlight_absorbed_by_an_opaque_piece_percent": 38, "daylight_through_a_10_nm_film_percent": 43, "width_of_hyperbolic_range_eV": 0.0, "absorption_of_a_small_sphere_in_water_um2_per_um3": {"400 to 700 nm": 39, "700 to 1350 nm": 6.5}, "mean_interband_ε2_from_800_to_2500_nm": 33}, "ground_state": {"method": "r²SCAN", "program": "dft", "energy_above_hull_meV_per_atom": 0, "magnetic_order": "none"}, "notes_on_the_results": {"notes": ["The free electrons' plasma energy is 2.81 eV (2.9 across c and 2.7 along c). The mean ε₁ first rises through zero at 4.93 eV, but with an ε₂ of 3.6 that is too damped to count as a plasmon. With such a loss a zero counts only if its width is under a fifth of its energy, and this one's width is 3.22 eV. The lowest zero that is sharp, or has little loss, is the plasmon at 9.81 eV.", "The mean ε₂ of the transitions between bands is already over 1 at 0.3 eV, the lowest energy that is looked at, so no onset is given. A clear window, in which it stays under 1 just above the plasmon, is looked for only where the plasmon lies under 5 eV.", "The absorption of a small sphere of it in water has no strong, clear peak between 0.5 and 5 eV. The sphere's plasmon needs ε₁ near −3.5 and a small ε₂.", "From 3.70 eV to 4.51 eV, ε₁ is negative for one polarisation and positive for another, and that is the widest of several such stretches. But to count as hyperbolic it has to be larger in size than ε₂ in both, and no such range is 0.05 eV wide. Within that stretch it comes nearest at 4.04 eV, where ε is −1.0 + 4.4i across c and 0.63 + 4.3i along c."]}, "run_times": {"this_property": ["r²SCAN single point with independent-particle optics (16 atoms, 147 k-points, 293 bands, k·p interpolation between the k-points): 3.3 min on 4 vCPUs (Intel Xeon)."]}}